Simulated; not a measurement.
{"formula": "Y8SiP3Te4", "space_group": "R-3m", "property": "plasma frequency and Fermi velocity", "method": {"name": "r²SCAN+rVV10", "program": "The DFT code and BoltzTraP2 26.3.1", "known_error": "In our tests on 28 metals, its plasma frequencies missed the measured ones by 13% in the median and were mostly too high, most of all in the magnets Fe and FeSn, at 1.7 and 2.6 times the measured."}, "notes": ["BoltzTraP2 interpolated the bands from 146 irreducible k-points. The sums over the Fermi surface are at 300 K, without spin–orbit coupling. The plasma frequency is Drude's, unscreened. All electrons are taken to have one mean free path λ, which isn't calculated. Correlations that make electrons heavier are left out."], "structure": {"cell": {"a": 8.27, "c": 21.093}, "sites": [["Y", "6c", 0, 0, 0.2627], ["Y", "18h", 0.1665, 0.8335, 0.5952], ["Si", "3a", 0, 0, 0], ["P", "9e", 0.5, 0, 0], ["Te", "3b", 0, 0, 0.5], ["Te", "9d", 0.5, 0, 0.5]], "relaxed_in": "r²SCAN+rVV10", "starting_structure": "a calculated one from the Alexandria database"}, "values": {"plasma_frequency_eV": 3.7, "rms_fermi_velocity_1e5_m_per_s": 6.57, "resistivity_times_mean_free_path_1e-16_ohm_m2": 24.2, "lowest_plasma_frequency_eV": 2.61, "highest_plasma_frequency_eV": 4.14, "resistivity_times_mean_free_path_along_best_axis_1e-16_ohm_m2": 19.5, "resistivity_times_mean_free_path_along_worst_axis_1e-16_ohm_m2": 46.5}, "ground_state": {"method": "r²SCAN+rVV10", "program": "dft", "energy_above_hull_meV_per_atom": 7, "magnetic_order": "none"}, "notes_on_the_results": {"notes": ["The plasma frequency is 4.14 eV in the ab plane and 2.61 along c, with a root mean square of 3.70. On their own k-mesh, these sums have 0.32 states per eV and atom at the Fermi level.", "The resistivity times λ is 19.5 × 10⁻¹⁶ Ω m² in the ab plane and 46.5 along c, with a harmonic mean of 24.2."]}, "run_times": {"this_property": ["r²SCAN+rVV10 single point with band energies, 5 runs (16 atoms, 5×5×5 k-mesh): from 7 s (bands at 32 k-points) to 44 s (bands at 320 k-points) on 16 vCPUs (AMD EPYC), summing to 2.0 min.", "BoltzTraP2, band interpolation and Boltzmann transport, 3 runs (16 atoms, 4 bands): from 3 s (32 irreducible k-points) to 4 s (146 irreducible k-points) on 4 vCPUs (AMD EPYC), summing to 10 s.", "Together these used 32 vCPU-minutes."]}}